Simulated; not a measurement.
{"formula": "In3TeI7", "space_group": "P3m1", "property": "relaxed structure and formation energy", "method": {"name": "r²SCAN+rVV10", "program": "dft", "known_error": "On layered crystals in our tests, it missed measured formation enthalpies by 0.08 eV per atom and volumes by 1.9% on average. Its competing phases and elements may have used any of our builds. Put on one zero, their energies agreed within 0.13 meV per atom in nine of ten, but about one magnetic run in fifty ended in another state."}, "notes": ["A learned potential took the relaxation's first steps, and DFT finished it. No distortion of lower symmetry was looked for, except any that an order of spins or orbitals brings, so the crystal may be unstable against one.", "The values with spin–orbit coupling rest on a further run, with no atom moved. All the others leave it out.", "The hull is built from a list of measured and predicted phases of these elements, in the same method. Most of those were relaxed by a learned potential and then loosely by DFT, which in a few left the potential's cell as it was.", "A label such as I1 counts that element's sites, in the structure's order.", "The formation energy is relative to fcc In, trigonal Te and solid I₂.", "Our list of phases has no other structure of this formula, so none was compared.", "The gap of a halide in r²SCAN+rVV10 is typically 25 to 35% too narrow, by our tests.", "With spin–orbit coupling a gap in r²SCAN+rVV10 is usually too narrow, so it needn't be nearer the real one than the gap without."], "structure": {"cell": {"a": 8.359, "c": 6.812}, "sites": [["In", "3d", 0.1582, 0.8418, 0], ["Te", "1a", 0, 0, 0.2486], ["I", "1b", "1/3", "2/3", 0.7448], ["I", "3d", 0.4992, 0.5008, 0.2343], ["I", "3d", 0.8334, 0.1666, 0.7358]], "relaxed_in": "r²SCAN+rVV10", "before_relaxation": {"source": "a calculated one from the Alexandria database", "space_group": "P3m1", "cell": {"a": 8.516, "c": 7.382}, "sites": [["In", "3d", 0.1576, 0.8424, 0], ["Te", "1a", 0, 0, 0.233], ["I", "1b", "1/3", "2/3", 0.7606], ["I", "3d", 0.4969, 0.5031, 0.2169], ["I", "3d", 0.836, 0.164, 0.7537]]}}, "values": {"formation_energy_eV_per_atom": -0.573, "energy_above_hull_meV_per_atom": 18, "cohesive_energy_eV_per_atom": 2.45, "band_gap_eV": 1.34, "gap_is_direct": false, "least_direct_gap_eV": 1.42, "density_g_per_cm3": 5.48, "volume_Å3_per_atom": 37.48, "magnetic_order": "none", "formation_energy_with_spin_orbit_eV_per_atom": -0.566, "band_gap_with_spin_orbit_eV": 1.08, "least_direct_gap_with_spin_orbit_eV": 1.14, "dimensions_of_bonding": 2, "is_polar": true, "nearest_neighbours_Å": {"In–Te": 2.85, "In–I": 2.94}, "neighbours": {"In": "1 Te at 2.85 Å and 5 I (2 at 2.94, 2 at 2.96 and 1 at 3.08 Å) [InTeI₅ octahedron, angles 86 to 94°]", "Te": "3 In at 2.85 Å", "I1": "3 In at 3.08 Å", "I2": "2 In at 2.94 Å (97° apart)", "I3": "2 In at 2.96 Å (84° apart)"}, "shortest_distances_of_other_pairs_Å": {"In–In": 3.97}, "lowest_mixture_of_other_formulas": [{"formula": "InI3", "space_group": "C2/m", "share_of_atoms": 0.727, "formation_energy_eV_per_atom": -0.614, "structure_is_by_analogy": true}, {"formula": "InTeI", "space_group": "P2_1/c", "share_of_atoms": 0.273, "formation_energy_eV_per_atom": -0.529, "structure_is_from": "the Materials Project"}], "energy_above_that_mixture_meV_per_atom": 18}, "notes_on_the_results": {"notes": ["Through its 1 Te and 5 I, In shares edges with 4 In.", "The strongest bonds, judged by their lengths, form layers, and the shortest contact between those is Te–I at 4.10 Å.", "No moments survive from a start with parallel spins.", "The band gap is indirect, from a point near k = (0, 0.27, 0.11) to a point near k = (0, 0.02, 0.4). The least direct gap lies at a point near k = (0, 0.05, 0.36). Here k is in the reciprocal axes of the conventional cell."]}, "run_times": {"relaxation_and_ground_state": ["The learned potential PET-MAD, first guess at the structure, which DFT may not use (11 atoms): 18 s on 4 vCPUs (Intel Xeon).", "r²SCAN+rVV10 single point, 2 runs (11 atoms): 16 s (18 k-points) and 46 s (36 k-points, spin-polarised) on 4 vCPUs (Intel Xeon).", "r²SCAN+rVV10 relaxation, 2 runs (11 atoms): 24 s (150 k-points, 2 steps) and 27 s (36 k-points, 7 steps) on 16 vCPUs (Intel Xeon).", "r²SCAN+rVV10 single point with band energies (11 atoms, 36 k-points, bands at 51 k-points): 15 s on 16 vCPUs (Intel Xeon).", "r²SCAN+rVV10 single point with band energies, 5 runs (11 atoms, 36 k-points): from 28 s (bands at 9 k-points) to 59 s (bands at 18 k-points) on 4 vCPUs (Intel Xeon), summing to 3.4 min.", "r²SCAN+rVV10+SOC single point with band energies, 2 runs (11 atoms, 18 k-points): 13 s (bands at 11 k-points) and 35 s (with a search for the band edges over many further k-points) on 16 vCPUs (Intel Xeon).", "Together these used 49 vCPU-minutes."]}}